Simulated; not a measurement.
{"formula": "KHCO3", "space_group": "P2_1/c", "property": "Seebeck coefficient against doping and temperature", "of": {"carriers": "holes"}, "method": {"name": "Boltzmann equation at a constant relaxation time, on r²SCAN's bands with spin–orbit coupling and without rVV10", "program": "The DFT code and BoltzTraP2 26.3.1", "known_error": "In our only tests with gaps over 1 eV in r²SCAN, on three oxides and TiCoSb, whose gaps reach 2.2 eV, it fell short of all 14 measured coefficients, typically by a third. Our checks add no k-points between the lines that a note describes, so a value can occasionally be off by several times what they show, above all where many bands cross near an edge, as in a supercell."}, "notes": ["Each mass is that of one parabolic band with as many holes and the same conductivity or Seebeck coefficient.", "While one sign of carrier conducts, the coefficient depends on how the relaxation time changes with energy, and not on its length. The second set of values has scattering in proportion to the density of states, which in doped crystals missed measurements by more, nearly always falling short, and sometimes had the wrong sign.", "The highest power factor is sought among the dopings of 10¹⁷ to 10²¹ per cm³ that give the coefficient the carriers' own sign, and leave the Fermi level within 0.5 eV of the gap.", "Doping only moves the Fermi level in the static crystal's bands, which is crude at 10²¹ per cm³. Phonon drag and polarons are left out, and whether the crystal can be so doped or so heated isn't calculated.", "The remaining notes are on the crystal's structure and ground state.", "The gap in r²SCAN+rVV10 is typically 20 to 30% too narrow, by our tests."], "caution": "Some of these results are doubtful; see the notes after them.", "structure": {"cell": {"a": 3.62, "b": 5.572, "c": 14.984, "beta": 105.48}, "sites": [["K", "4e", 0.0364, 0.0363, 0.166], ["H", "4e", 0.4818, 0.6948, 0.014], ["C", "4e", 0.3761, 0.5266, 0.1182], ["O", "4e", 0.2816, 0.5473, 0.1923], ["O", "4e", 0.4213, 0.7328, 0.0748], ["O", "4e", 0.4321, 0.1703, 0.5816]], "relaxed_in": "r²SCAN+rVV10", "starting_structure": "a measured one, of the deuterated compound, from the Crystallography Open Database"}, "values": {"net_doping_per_cm3": [1e+18, 1e+19, 1e+20, 1e+21], "seebeck_coefficient_microvolt_per_K": {"300 K": [725, 526, 329, 140], "600 K": [782, 584, 385, 186], "900 K": [801, 602, 403, 201]}, "seebeck_coefficient_with_scattering_by_density_of_states_microvolt_per_K": {"300 K": [673, 475, 278, 90], "600 K": [745, 547, 349, 150], "900 K": [775, 577, 378, 177]}, "seebeck_coefficient_by_axis_microvolt_per_K": {"best conducting": {"300 K": [723, 525, 327, null], "600 K": [null, null, null, null], "900 K": [null, null, null, null]}, "second": {"300 K": [729, 531, 334, 144], "600 K": [779, 581, 382, 181], "900 K": [795, 596, 398, 195]}, "third": {"300 K": [null, null, null, null], "600 K": [null, null, null, null], "900 K": [null, null, null, null]}}, "conductivity_over_relaxation_time_1e18_per_ohm_m_s": {"300 K": [0.0054, 0.054, 0.53, 4.5], "600 K": [0.003, 0.03, 0.3, null], "900 K": [null, null, null, null]}, "conductivity_over_relaxation_time_by_axis_1e18_per_ohm_m_s": {"best conducting": {"300 K": [0.011, 0.11, 1.1, null], "600 K": [null, null, null, null], "900 K": [null, null, null, null]}, "second": {"300 K": [0.0045, 0.045, 0.45, 3.8], "600 K": [0.0026, 0.026, 0.25, 2.2], "900 K": [0.0017, 0.017, 0.16, 1.5]}, "third": {"300 K": [null, null, null, null], "600 K": [null, null, null, null], "900 K": [null, null, null, null]}}, "fermi_level_below_the_valence_band_top_eV": {"300 K": [-0.16, -0.1, -0.04, 0.03], "600 K": [-0.39, -0.27, -0.15, -0.02], "900 K": [-0.62, -0.45, -0.27, -0.08]}, "conductivity_mass_in_electron_masses": {"300 K": [5.2, 5.2, 5.3, 6.3], "600 K": [9.3, 9.3, 9.4, null], "900 K": [null, null, null, null]}, "seebeck_mass_in_electron_masses": {"300 K": [6.0, 6.0, 6.0, 5.5], "600 K": [4.7, 4.7, 4.6, 4.3], "900 K": [3.6, 3.6, 3.6, 3.2]}, "highest_power_factor_over_relaxation_time_1e10_W_per_m_K2_s": {"300 K": 9.4, "600 K": null, "900 K": null}, "doping_at_that_power_factor_per_cm3": {"300 K": 6e+20, "600 K": null, "900 K": null}, "seebeck_coefficient_at_that_power_factor_microvolt_per_K": {"300 K": 182, "600 K": null, "900 K": null}, "gap_of_these_bands_eV": 5.97}, "ground_state": {"method": "r²SCAN+rVV10", "program": "dft", "energy_above_hull_meV_per_atom": 0, "magnetic_order": "none"}, "notes_on_the_results": {"notes": ["The holes are so heavy that they may hop rather than move in bands, which the calculation assumes.", "The bands have a gap of 5.97 eV, against a gap of 5.97 eV without spin–orbit coupling. Without spin–orbit coupling the ground state has a narrower gap, of 5.86 eV, but these bands' own was kept.", "The sums count the calculated bands' states within 1.2 eV of the band edges, with BoltzTraP2's limit on the Fermi function's argument (fd._FD_XMAX) set to 60. For the second set, our script finds the mean squared velocity at each energy in bins of 0.005 meV, on up to eight randomly shifted k-meshes.", "BoltzTraP2 interpolated the bands from 618 k-points that symmetry leaves distinct, and misses further points near the edges by about 1 meV. The crystal's lattice planes lie up to 14.4 Å apart, so each k-point near a band edge was put on a line of 16 across the zone, at right angles to those planes. As a check, the sums were repeated with lines of half as many, and with a Fourier series that is smoother from one line to the next, each time with other random shifts. That changes the given tables of Seebeck coefficients and conductivities by 5% or less, with a coefficient's size taken as at least 86 μV/K and at most 500. Any that it changes by over 5%, or doesn't give, is null, as is an axis's coefficient wherever its conductivity is. So is any mass or power factor that rests on one, or itself changes by over 10%, or whose best doping isn't settled.", "The values without an axis are for grains of all orientations side by side. In so low a symmetry the axes are the conductivity's principal ones, which are found anew at each doping and temperature. It can conduct under 5% as well along the third as it does at best, so the coefficient there is of little use.", "The remaining notes are on the crystal's structure and ground state.", "Its volume ends 5% smaller than in the measured structure from which it began. The calculation leaves out thermal and zero-point expansion."]}, "run_times": {"this_property": ["r²SCAN single point (24 atoms, 30 k-points): 8 s on 4 vCPUs (AMD EPYC).", "r²SCAN single point (24 atoms, 140 k-points): 10 s on 16 vCPUs (AMD EPYC).", "r²SCAN single point with band energies (24 atoms, 30 k-points, bands at 70 k-points): 9 s on 16 vCPUs (AMD EPYC).", "r²SCAN single point with band energies (24 atoms, 30 k-points, bands at 5 k-points): 8 s on 4 vCPUs (AMD EPYC).", "r²SCAN+SOC single point with band energies, 3 runs (24 atoms, 30 k-points): from 19 s (bands at 17 k-points) to 30 s (bands at 73 k-points) on 16 vCPUs (AMD EPYC), summing to 70 s.", "r²SCAN+SOC single point with band energies, 3 runs (24 atoms, 30 k-points): from 54 s to 2.6 min (both of those: bands at 172 k-points) on 16 vCPUs (Intel Xeon), summing to 6.1 min.", "BoltzTraP2, band interpolation and Boltzmann transport, 3 runs (24 atoms, 14 bands): from 29 s (314 irreducible k-points) to 43 s (618 irreducible k-points) on 4 vCPUs (AMD EPYC), summing to 1.9 min.", "Together these used 2.2 vCPU-hours."]}}